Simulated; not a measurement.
{"formula": "Ba2PbUO6", "space_group": "Fm-3m", "property": "electronic permittivity and Born charges", "method": {"name": "HSE06 perturbation theory, with the ions held, on the structure from r²SCAN", "program": "dft", "known_error": "In our tests of HSE06 on 19 crystals without moments, the electronic permittivity was typically 2% from the measured one, and at worst 35% too low, but no tested crystal had Pa or a heavier actinide."}, "notes": ["The indices and the reflectance, at normal incidence, hold well below the gap and above the vibrations, and the polarisability is by Clausius and Mossotti's relation.", "Tensors have x along a and y in the plane of a and b, and a Born tensor is that of the atom at its site's listed position, with a row for each direction of the field.", "The values leave out spin–orbit coupling.", "The remaining notes are on the crystal's structure and ground state.", "Where empty 5f levels set the gap, that in r²SCAN can be far narrower than a hybrid functional's, and we haven't tested it against measurement.", "With spin–orbit coupling a gap in r²SCAN is usually too narrow, so it needn't be nearer the real one than the gap without."], "caution": "Some of these results are doubtful; see the notes after them.", "values": {"electronic_permittivity": 4.85, "refractive_index": 2.2, "principal_refractive_indices": [2.202, 2.202, 2.202], "birefringence": 0.0, "reflectance_below_the_gap": 0.141, "electronic_polarisability_Å3_per_formula_unit": 24.1, "electronic_permittivity_tensor": [[4.85, 0, 0], [0, 4.85, 0], [0, 0, 4.85]], "born_charges_e": [{"site": "Ba", "mean": 2.79}, {"site": "Pb", "mean": 3.97}, {"site": "U", "mean": 6.25}, {"site": "O", "mean": -2.63, "tensor": [[-5.38, 0, 0], [0, -1.26, 0], [0, 0, -1.26]]}]}, "structure": {"cell": {"a": 8.961}, "sites": [["Ba", "8c", 0.25, 0.25, 0.25], ["Pb", "4a", 0, 0, 0], ["U", "4b", 0.5, 0.5, 0.5], ["O", "24e", 0.2686, 0, 0]], "relaxed_in": "r²SCAN", "starting_structure": "a calculated one from the Materials Project"}, "ground_state": {"method": "r²SCAN", "program": "dft", "energy_above_hull_meV_per_atom": 115, "magnetic_order": "none"}, "notes_on_the_results": {"notes": ["Where the gap without exact exchange is narrow or closed, as it is here, HSE06's electronic permittivity can be far off. In our test on PbS, as HSE06 relaxed it, it was 24% too low.", "The structure's stability wasn't tested in HSE06. In r²SCAN a vibration at Γ is imaginary, at 175i cm⁻¹."]}, "run_times": {"this_property": ["HSE06 single point (10 atoms, 4×4×4 k-mesh): 25 s on 16 vCPUs (Intel Xeon).", "HSE06 DFPT permittivity and Born charges with their ground state (10 atoms, 4×4×4 k-mesh): 85 s on 32 vCPUs (Intel Xeon).", "Together these used 52 vCPU-minutes."]}}